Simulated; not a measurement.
{"property": "energy of a planar fault", "host": "InAs", "host_structure": "zinc-blende", "fault": "intrinsic stacking fault on (1 1 1)", "condition": "+3% of normal strain", "series": ["The intrinsic stacking fault on (1 1 1) in zinc-blende InAs, by normal strain"], "definition": "The energy is the excess over the perfect crystal, for each unit of the fault's area. The strain lies along the normal, with the plane's lattice held. Every functional's energy is at r²SCAN's constant normal stress, and counts the work done against that, which is most of the strain's effect, so their agreement on it says little.", "method": "r²SCAN, with plane waves and PAW, in a periodic cell of 28 atoms with no vacuum, and one fault in its 51 Å. The stacking defines the structure, so none was searched for. The atoms and the cell relaxed along the normal, keeping the threefold symmetry. The plane waves faded out smoothly about a cutoff of 390 eV, with Gaussian smearing of 0.01 eV, and energies are taken to zero width. It was relaxed on 6×6×1 k-points, and its energy is on 11×11×1. The DFT code's search for lower electronic states ran on each final structure, and included magnetic ones. HSE06, PBEsol and LDA repeated it as single points on r²SCAN's structures, at 300, 300 and 300 eV. The structures were scaled by 0.996 for PBEsol and 0.986 for LDA, which brings the pure host to that functional's own volume. HSE06 took the coarser mesh, and its energies add r²SCAN's change from that to the finer one. TASK gave band edges alone. There is no spin–orbit coupling, and no vibration or temperature. Neighbours are listed out to 3.23 Å, or to 1.22 times the nearest one's distance if that is more.", "known_errors": "Against measured intrinsic, I2 and single Shockley faults in 20 semiconductors, the median error was 10% (6 mJ/m²) in r²SCAN, 11% in HSE06, 18% in PBEsol and 29% in LDA. r²SCAN missed by a factor of 1.7 to 4.6 in ZnO, where it was low, and in GaN, InN, BeO, ZnS and ZnSe, where it was high. Other stackings' energies weren't checked. Cells half as long again moved 14 faults' energies by 1.2 mJ/m² (0.5%) on average, and at most by 9 (2.5%). The effect of strain or of carriers hasn't been checked against measurements.", "doubts": ["Some of these results are doubtful; see the notes after them."], "fault_energy_mJ_per_m2": {"r2SCAN": 24.1, "HSE06": 22.2, "PBEsol": 27.5, "LDA": 30.6}, "agreement": "The methods agree on the sign. They span 8.4, or 32% of their mean size.", "band_edges": {"about": "These are one-electron levels of the repeated cell, with no exciton. Each shift is from the perfect crystal's edge, aligned by the atoms' potentials midway between faults, and a narrowing over the gap means that the bands overlap. r²SCAN looked for the edges at the crystal's valleys and along lines of the plane's zone, and the other functionals took its best k-points, which are in the cell's first two reciprocal vectors. A share is a level's within 4 Å of a fault's middle, where 14% of the atoms lie. A level that the fault binds weakly or repels depends on the faults' spacing, and on the field that their steps of potential leave between them. A shift away from the gap comes from the repetition, and a lone fault has none. Against 12 measured falls of an exciton's energy at stacking faults, HSE06's narrowing had a median error of 23% (0.03 eV). It was within 15% for six of seven faults in 4H-SiC and 78% too large for the (4,1) fault, and 31 to 52% too small in GaN, ZnO and GaAs. Other boundaries' levels weren't checked. Cells half as long again moved five narrowings by 0.02 eV (14%) on average, and more than doubled 3C-SiC's, which is polar.", "HSE06": {"perfect_gap_eV": 0.115, "narrowing_eV": -0.005, "last_filled_level": {"shift_eV": 0.006, "share_near_a_fault": 0.23, "k_in_the_plane": [0.0, 0.0]}, "first_empty_level": {"shift_eV": 0.011, "share_near_a_fault": 0.13, "k_in_the_plane": [0.0, 0.0]}}, "TASK": {"perfect_gap_eV": 0.425, "narrowing_eV": -0.006, "last_filled_level": {"shift_eV": 0.005, "share_near_a_fault": 0.22, "k_in_the_plane": [0.0, 0.0]}, "first_empty_level": {"shift_eV": 0.011, "share_near_a_fault": 0.13, "k_in_the_plane": [0.0, 0.0]}}, "agreement_on_the_narrowing": "Every method is within 0.01 of zero."}, "rise_in_an_electron's_potential_energy_across_the_fault_towards_the_cation_face_eV": {"r2SCAN": 0.018, "HSE06": 0.02, "PBEsol": 0.012, "LDA": 0.009}, "at_the_fault_r2SCAN": {"energy_for_each_cell_of_the_plane_meV": 24.3, "area_of_that_cell_ang2": 16.16, "on_the_coarser_mesh_mJ_per_m2": 22.5, "expansion_along_the_normal_ang": 0.007, "layers_by_cubic_or_hexagonal_stacking": "cccccchhcccccc", "nearest_inequivalent_atoms": [{"element": "As", "height_ang": -4.11, "stacking": "cubic", "neighbours_ang": "3 In at 2.665, 1 In at 2.695", "bader_charge_e": -0.84}, {"element": "In", "height_ang": -3.17, "stacking": "hexagonal", "neighbours_ang": "3 As at 2.665, 1 As at 2.703", "bader_charge_e": 0.84}, {"element": "As", "height_ang": -0.47, "stacking": "hexagonal", "neighbours_ang": "3 In at 2.665, 1 In at 2.703", "bader_charge_e": -0.85}, {"element": "In", "height_ang": 0.47, "stacking": "hexagonal", "neighbours_ang": "3 As at 2.665, 1 As at 2.702", "bader_charge_e": 0.85}, {"element": "As", "height_ang": 3.17, "stacking": "hexagonal", "neighbours_ang": "3 In at 2.664, 1 In at 2.702", "bader_charge_e": -0.84}, {"element": "In", "height_ang": 4.11, "stacking": "cubic", "neighbours_ang": "3 As at 2.664, 1 As at 2.694", "bader_charge_e": 0.84}]}, "perfect_crystal_r2SCAN": {"space_group": "F-43m (216)", "unstrained_cell_to_which_the_indices_refer": {"a_ang": 6.109, "b_ang": 6.109, "c_ang": 6.109, "alpha": 90.0, "beta": 90.0, "gamma": 90.0}, "bulk_modulus_at_fixed_shape_and_sites_GPa": 57, "unstrained_gap_eV": 0.09, "stress_xx_yy_zz_GPa_tension_positive": [0.8, 0.8, 3.1], "atoms": [{"element": "As", "neighbours_ang": "3 In at 2.665, 1 In at 2.694", "bader_charge_e": -0.84}, {"element": "In", "neighbours_ang": "3 As at 2.665, 1 As at 2.694", "bader_charge_e": 0.84}]}, "structure_r2SCAN": {"space_group": "P3m1 (156)", "cell_ang": [[4.32, 0.0, 0.0], [2.16, 3.741, 0.0], [0.0, 0.0, 50.868]], "atoms_ang": ["In 0.000 0.000 -0.005", "As 0.000 0.000 2.691", "In 4.320 2.494 3.627", "As 4.320 2.494 6.323", "In 2.160 1.247 7.260", "As 2.160 1.247 9.955", "In 0.000 0.000 10.892", "As 0.000 0.000 13.588", "In 4.320 2.494 14.524", "As 4.320 2.494 17.220", "In 2.160 1.247 18.156", "As 2.160 1.247 20.851", "In 0.000 0.000 21.791", "As 0.000 0.000 24.494", "In 2.160 1.247 25.433", "As 2.160 1.247 28.135", "In 0.000 0.000 29.071", "As 0.000 0.000 31.765", "In 4.320 2.494 32.702", "As 4.320 2.494 35.397", "In 2.160 1.247 36.334", "As 2.160 1.247 39.030", "In 0.000 0.000 39.966", "As 0.000 0.000 42.662", "In 4.320 2.494 43.599", "As 4.320 2.494 46.294", "In 2.160 1.247 47.231", "As 2.160 1.247 49.927"]}, "notes_on_the_results": {"doubts": ["In HSE06 the DFT code warned of gap_may_close. That is a numerical caution on a cell with little or no gap, and not a finding."]}, "run_times": ["r²SCAN relaxation of the perfect crystal, in the DFT code (2 atoms): 10 s on 8 vCPUs (AMD EPYC).", "r²SCAN relaxation of a fault, with single points of it and of the perfect crystal, in the DFT code (28 atoms): 633 s on 16 vCPUs (Intel Xeon).", "HSE06 single points on r²SCAN's structures, in the DFT code (28 atoms): 620 s on 16 vCPUs (Intel Xeon 6975P-C).", "PBEsol search for the perfect crystal's volume, in the DFT code (2 atoms): 4 s on 8 vCPUs (AMD EPYC).", "PBEsol single points on r²SCAN's structures, in the DFT code (28 atoms): 199 s on 16 vCPUs (Intel Xeon Platinum 8488C).", "LDA search for the perfect crystal's volume, in the DFT code (2 atoms): 4 s on 8 vCPUs (AMD EPYC).", "LDA single points on r²SCAN's structures, in the DFT code (28 atoms): 164 s on 16 vCPUs (Intel Xeon 6975P-C).", "TASK single points on r²SCAN's structures, in the DFT code (28 atoms): 615 s on 16 vCPUs (Intel Xeon)."]}